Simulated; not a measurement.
{"formula": "Rb2TaCl4F2", "space_group": "C2/m", "property": "electric field gradients and quadrupole couplings", "method": {"name": "r²SCAN+rVV10", "program": "dft", "known_error": "In our tests on 74 crystals, none a known magnet or with a U, 83 quadrupole couplings lay typically 10% from the measured ones, but small ones can be far off, and in four salts with nearly degenerate d orbitals Fe's Mössbauer splittings were mostly 1.6 to 3 times too large."}, "notes": ["The gradients are for atoms at rest. Vzz is the tensor's principal value of largest size. A coupling is the size of eQVzz/h, for the isotope's tabulated quadrupole moment Q (Stone, IAEA, INDC(NDS)-0833, 2021). A site's number counts its element's sites in the structure's order.", "Spin–orbit coupling is left out, which can move the gradients at and beside Ta. In our tests it moved some heavy elements' by next to nothing, and Bi's in Bi₂Se₃ by over half.", "The gradients are those of the magnetic state, whose order, uneven filling of the orbitals or slight distortion can give a site a gradient or an asymmetry that the structure's symmetry forbids. Where it makes a site's atoms differ, the largest is given. An NQR line leaves out the hyperfine field of that order, which would split it.", "The remaining notes are on the crystal's structure and ground state.", "Without a U, the gap in r²SCAN+rVV10 of a compound with moments on an open d shell can be several times too narrow.", "The magnetic orders were compared without spin–orbit coupling, which is strong on Ta, and can change which is lowest.", "r²SCAN+rVV10 can choose the wrong magnetic order, or give one to a crystal that really has none."], "values": {"sites": {"Rb": {"Vzz_1e21_V_per_m2": -0.48, "asymmetry": 0.46, "isotope": "87Rb", "quadrupole_coupling_size_MHz": 1.56, "highest_NQR_line_MHz": 0.805}, "Ta": {"Vzz_1e21_V_per_m2": -15.9, "asymmetry": 0.08, "isotope": "181Ta", "quadrupole_coupling_size_MHz": 1219, "highest_NQR_line_MHz": 261}, "Cl1": {"Vzz_1e21_V_per_m2": 8.0, "asymmetry": 0.43, "Vzz_axis": "along b (towards a neighbouring Ta)", "isotope": "35Cl", "quadrupole_coupling_size_MHz": 15.8, "highest_NQR_line_MHz": 8.14}, "Cl2": {"Vzz_1e21_V_per_m2": 8.19, "asymmetry": 0.3, "Vzz_axis": "towards a neighbouring Ta", "isotope": "35Cl", "quadrupole_coupling_size_MHz": 16.2, "highest_NQR_line_MHz": 8.21}, "F": {"Vzz_1e21_V_per_m2": 2.03, "asymmetry": 0.22}}}, "structure": {"cell": {"a": 8.958, "b": 10.061, "c": 6.73, "beta": 131.56}, "sites": [["Rb", "4g", 0, 0.2181, 0], ["Ta", "2c", 0, 0, 0.5], ["Cl", "4h", 0, 0.2432, 0.5], ["Cl", "4i", 0.2851, 0, 0.9775], ["F", "4i", 0.1674, 0, 0.4175]], "relaxed_in": "r²SCAN+rVV10", "starting_structure": "a calculated one, made by putting other elements into a structure from the Materials Project or the Crystallography Open Database and relaxing it with the learned potential PET-OMat"}, "ground_state": {"method": "r²SCAN+rVV10", "program": "dft", "energy_above_hull_meV_per_atom": 14, "magnetic_order": "antiferromagnetic"}, "notes_on_the_results": {"notes": ["By Löwdin's projections, Cl1's p orbital along the axis of Vzz holds 1.74 electrons, and the two across it 1.90 each on average; Cl2's p orbital along the axis of Vzz holds 1.74 electrons, and the two across it 1.90 each on average. These counts move charge from anions to cations, so they compare only between sites with like neighbours, and to about 0.03 electron. In our tests an imbalance of under 0.2 electron followed the gradient poorly."]}, "run_times": {"this_property": ["r²SCAN+rVV10 single point with electric field gradients (18 atoms, 96 k-points, spin-polarised): 34 s on 16 vCPUs (Intel Xeon).", "r²SCAN+rVV10 single point (18 atoms, 96 k-points, spin-polarised): 21 s on 16 vCPUs (AMD EPYC).", "Together these used 15 vCPU-minutes."]}}